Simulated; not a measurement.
{"formula": "TbNi(SO4)(OH)3", "space_group": "Pnma", "property": "dielectric response", "method": {"name": "r²SCAN+U (U = 2.4 eV on Ni) finite displacements for the vibrations and the Born charges, by forces and Berry phases, and HSE06 perturbation theory for the electronic permittivity, at 0 K, in its magnetic order", "program": "our DFT code", "known_error": "In our tests of this method on magnetic insulators in which HSE06 gave a value, most of them with a U, the electronic permittivity was typically 5% from the measured one (12 crystals, whose mean errors reached 10%), and the static one typically 7% (15, many measured at room temperature, whose mean errors reached 21%), but no tested crystal was molecular or hydrogen-bonded or had 4f in the core."}, "notes": ["Perturbation theory here doesn't take r²SCAN with spin, so the electronic permittivity is HSE06's, on the same structure.", "Harmonic stretches of bonds to H lie several per cent above the real ones.", "Any group that turns in the real crystal, and would add to the static permittivity, is held here in one orientation.", "The indices and the reflectance, at normal incidence, hold well below the gap and above the vibrations, and the polarisability is by Clausius and Mossotti's relation. A single permittivity is a mean over directions, and the single index and the reflectance follow from the mean electronic permittivity. The principal indices are listed lowest first, and the birefringence is their spread.", "Tensors have x along a and y in the plane of a and b, and a Born tensor is that of the atom at its site's listed position, with a row for each direction of the field. An element's sites are numbered in the structure's order.", "The listed frequencies are harmonic, at Γ and transverse, with each degenerate set given once. Stability away from Γ wasn't calculated.", "The remaining notes are on the crystal's structure and ground state.", "Tb is calculated as trivalent, with its 4f electrons held in the core, so their moment and levels are left out. Its PAW file is pslibrary's, regenerated with an added f projector that was set by agreement with VASP.", "Tb's filled 4f level can really lie above the anions' bands, and narrow the gap greatly.", "In our tests on oxides of divalent Mn or Ni, the gap in r²SCAN with a U was mostly too narrow, by up to 1.8 eV.", "r²SCAN+U can choose the wrong magnetic order, or give one to a crystal that really has none."], "structure": {"cell": {"a": 6.993, "b": 7.228, "c": 10.315}, "sites": [["Tb", "4c", 0.2403, 0.25, 0.1967], ["Ni", "4a", 0, 0, 0], ["H", "4c", 0.2291, 0.25, 0.925], ["H", "8d", 0.0227, 0.0498, 0.7629], ["S", "4c", 0.1205, 0.25, 0.5541], ["O", "4c", 0.0525, 0.25, 0.4171], ["O", "4c", 0.1264, 0.25, 0.9886], ["O", "4c", 0.4607, 0.25, 0.8535], ["O", "8d", 0.0461, 0.5657, 0.8085], ["O", "8d", 0.237, 0.0815, 0.576]], "relaxed_in": "r²SCAN+U (U = 2.4 eV on Ni)", "starting_structure": "a measured one from the Crystallography Open Database"}, "values": {"static_permittivity": 8.04, "electronic_permittivity": 2.88, "ionic_permittivity": 5.16, "refractive_index": 1.7, "principal_refractive_indices": [1.69, 1.694, 1.709], "birefringence": 0.019, "reflectance_below_the_gap": 0.067, "electronic_polarisability_Å3_per_formula_unit": 12.0, "static_permittivity_tensor": [[7.67, 0, 0], [0, 9.34, 0], [0, 0, 7.11]], "electronic_permittivity_tensor": [[2.92, 0, 0], [0, 2.86, 0], [0, 0, 2.87]], "born_charges_e": [{"site": "Tb", "mean": 3.82, "tensor": [[4.22, 0, 0.45], [0, 3.51, 0], [0.25, 0, 3.71]]}, {"site": "Ni", "mean": 2.02, "tensor": [[2.03, 0.12, 0.14], [-0.07, 2.02, 0.06], [0.12, 0.23, 2.01]]}, {"site": "H1", "mean": 0.56, "tensor": [[0.94, 0, -0.32], [0, 0.3, 0], [-0.2, 0, 0.43]]}, {"site": "H2", "mean": 0.5, "tensor": [[0.3, 0.05, -0.05], [-0.06, 0.61, -0.23], [0.04, -0.28, 0.6]]}, {"site": "S", "mean": 3.8, "tensor": [[3.65, 0, 0.31], [0, 4.03, 0], [0.17, 0, 3.72]]}, {"site": "O1", "mean": -1.69, "tensor": [[-1.52, 0, -0.66], [0, -0.96, 0], [-0.5, 0, -2.61]]}, {"site": "O2", "mean": -1.49, "tensor": [[-1.4, 0, -0.02], [0, -1.63, 0], [-0.17, 0, -1.45]]}, {"site": "O3", "mean": -1.59, "tensor": [[-1.9, 0, -0.48], [0, -1.22, 0], [-0.37, 0, -1.65]]}, {"site": "O4", "mean": -1.59, "tensor": [[-1.64, 0.04, 0.31], [-0.05, -1.45, 0.27], [0.29, 0.23, -1.67]]}, {"site": "O5", "mean": -1.62, "tensor": [[-1.66, 0.77, -0.01], [0.84, -2.19, 0.26], [-0.05, 0.3, -1.01]]}], "infrared_active_frequencies_cm-1": [83, 89, 95, 136, 138, 145, 152, 165, 165, 171, 181, 183, 184, 197, 198, 244, 249, 256, 272, 273, 292, 302, 322, 362, 390, 394, 414, 417, 438, 442, 450, 469, 473, 483, 488, 493, 499, 595, 595, 617, 635, 641, 766, 773, 784, 866, 904, 921, 948, 952, 968, 998, 999, 1094, 1096, 1114, 1159, 1162, 3556, 3560, 3608, 3635, 3640], "permittivity_that_each_adds": [1.25, 0.17, 0.06, 0.07, 0.43, 0.25, 0.07, 0.06, 0.1, 0.35, 0.0, 0.15, 0.07, 0.15, 0.09, 0.11, 0.09, 0.0, 0.0, 0.12, 0.02, 0.28, 0.0, 0.1, 0.12, 0.06, 0.03, 0.03, 0.07, 0.0, 0.03, 0.01, 0.01, 0.03, 0.01, 0.03, 0.07, 0.03, 0.0, 0.03, 0.03, 0.02, 0.01, 0.09, 0.04, 0.0, 0.01, 0.0, 0.08, 0.02, 0.03, 0.0, 0.0, 0.11, 0.04, 0.07, 0.02, 0.02, 0.0, 0.01, 0.01, 0.0, 0.0], "other_optical_frequencies_cm-1": [49, 66, 71, 76, 84, 107, 109, 114, 116, 131, 136, 140, 140, 151, 155, 174, 175, 183, 185, 196, 217, 219, 220, 225, 250, 268, 271, 279, 291, 297, 327, 343, 347, 350, 356, 365, 368, 408, 415, 428, 433, 443, 449, 460, 461, 464, 473, 482, 498, 503, 504, 511, 596, 597, 614, 626, 626, 631, 636, 765, 770, 783, 787, 798, 870, 908, 910, 915, 921, 948, 958, 961, 970, 973, 996, 998, 1077, 1077, 1110, 1127, 1131, 1139, 1155, 3557, 3561, 3608, 3609, 3610, 3638, 3641], "highest_polar_longitudinal_frequency_cm-1": 3643}, "ground_state": {"method": "r²SCAN+U", "program": "our DFT code", "energy_above_hull_meV_per_atom": 0, "magnetic_order_without_4f_moments": "antiferromagnetic"}, "notes_on_the_results": {"notes": ["Of the 5.16 that the ions add to the mean permittivity, 1.25 comes from the vibration at 83 cm⁻¹ (kinetic energy 40% Tb, 32% O and 19% Ni) and 0.43 from that at 138 cm⁻¹ (53% Tb, 22% O and 21% Ni). The polar vibrations' mean frequency, weighted by what each adds and taken over inverse squares, is 133 cm⁻¹.", "The lowest optical vibration's kinetic energy is 69% Tb and 20% O, and the highest one's 94% H.", "The structure's symmetry forbids piezoelectricity.", "For comparison, the crystal was relaxed again and calculated wholly in PBEsol, with a U of 6.2 eV on Ni. Its volume there is 0.9% smaller. Its gap on the k-mesh is then 4.31 eV. That gives a mean electronic permittivity of 3.19 and a static one of 8.69, with the lowest vibration at 47 cm⁻¹. That relaxation, and any run in PBEsol with phonons or Berry phases, count in this record's times, but not in its values."]}, "run_times": {"this_property": ["Our DFT code, r²SCAN+U finite-difference Γ-point phonons with their ground state (52 atoms, 24 k-points, spin-polarised): 98 min on 16 vCPUs (AMD EPYC).", "Our DFT code, r²SCAN+U single point with Berry-phase polarisation, 46 runs (52 atoms, 48 k-points, spin-polarised): 38 s to 2.1 min each on 16 vCPUs, summing to 69 min.", "Our DFT code, HSE06 single point (52 atoms, 8 k-points, spin-polarised): 8.5 min on 16 vCPUs (AMD EPYC).", "Our DFT code, HSE06 DFPT permittivity and Born charges with their ground state (52 atoms, 8 k-points, spin-polarised): 26 min on 32 vCPUs (AMD EPYC).", "Our DFT code, PBEsol+U single point, 2 runs (52 atoms, spin-polarised): 44 s (24 k-points) and 61 s (90 k-points) on 16 vCPUs (AMD EPYC).", "Our DFT code, PBEsol+U relaxation (52 atoms, 24 k-points, spin-polarised, 8 steps): 2.4 min on 16 vCPUs (AMD EPYC).", "Our DFT code, PBEsol+U single point with band energies, 3 runs (52 atoms, 90 k-points, spin-polarised): from 83 s (bands at 15 k-points) to 2.1 min (bands at 42 k-points) on 16 vCPUs (AMD EPYC), summing to 5.2 min.", "Our DFT code, PBEsol+U DFPT Γ-point phonons, permittivity and Born charges with their ground state (52 atoms, 24 k-points, spin-polarised): 2.2 h on 16 vCPUs (Intel Xeon).", "Together these used 98 vCPU-hours."]}}